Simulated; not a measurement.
{"formula": "TmRu2Ge2", "space_group": "I4/mmm", "property": "plasma frequency and Fermi velocity", "method": {"name": "r²SCAN", "program": "Our DFT code and BoltzTraP2 26.3.1", "known_error": "In our tests on 28 metals, its plasma frequencies missed the measured ones by 13% in the median and were mostly too high, most of all in the magnets Fe and FeSn, at 1.7 and 2.6 times the measured."}, "notes": ["BoltzTraP2 interpolated the bands from 264 irreducible k-points. The sums over the Fermi surface are at 300 K, without spin–orbit coupling. The plasma frequency is Drude's, unscreened. All electrons are taken to have one mean free path λ, which isn't calculated. Correlations that make electrons heavier are left out.", "The remaining notes are on the crystal's structure and ground state.", "Tm is calculated as trivalent, with its 4f electrons held in the core, so their moment and levels are left out. Its PAW file is pslibrary's, regenerated with an added f projector that was set by agreement with VASP."], "values": {"plasma_frequency_eV": 4.35, "rms_fermi_velocity_1e5_m_per_s": 5.52, "resistivity_times_mean_free_path_1e-16_ohm_m2": 15.0, "lowest_plasma_frequency_eV": 3.82, "highest_plasma_frequency_eV": 5.25, "resistivity_times_mean_free_path_along_best_axis_1e-16_ohm_m2": 10.6, "resistivity_times_mean_free_path_along_worst_axis_1e-16_ohm_m2": 18.9}, "structure": {"cell": {"a": 4.226, "c": 9.698}, "sites": [["Tm", "2a", 0, 0, 0], ["Ru", "4d", 0, 0.5, 0.25], ["Ge", "4e", 0, 0, 0.3701]], "relaxed_in": "r²SCAN", "starting_structure": "a calculated one from the Materials Project"}, "ground_state": {"method": "r²SCAN", "program": "our DFT code", "energy_above_hull_meV_per_atom": 0, "magnetic_order_without_4f_moments": "none"}, "notes_on_the_results": {"notes": ["The plasma frequency is 3.82 eV in the ab plane and 5.25 along c, with a root mean square of 4.35. On their own k-mesh, these sums have 0.41 states per eV and atom at the Fermi level.", "The resistivity times λ is 18.9 × 10⁻¹⁶ Ω m² in the ab plane and 10.6 along c, with a harmonic mean of 15.0."]}, "run_times": {"this_property": ["Our DFT code, r²SCAN single point with band energies, 3 runs (5 atoms, 512 k-points): from 13 s (bands at 89 k-points) to 21 s (bands at 320 k-points) on 4 vCPUs (AMD EPYC), summing to 49 s.", "BoltzTraP2, band interpolation and Boltzmann transport, 2 runs (5 atoms, 5 bands): 10 s (89 irreducible k-points) and 10 s (264 irreducible k-points) on 4 vCPUs (AMD EPYC).", "Together these used 4.6 vCPU-minutes."]}}